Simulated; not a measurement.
{"formula": "Zn2Mo3O8", "space_group": "P6_3mc", "property": "formation and cohesive energy", "units": {"formation energy": "eV per atom", "cohesive energy": "eV per atom"}, "notes": ["The measured volume is a single paper's, mostly at room temperature, and other papers' can differ from it by 1 or 2%.", "These energies are for 0 K, without zero-point motion, and without spin–orbit coupling unless their method names it.", "The starting structure is a measured one from the Crystallography Open Database, with 26 atoms in the primitive cell.", "The ground states with a U are in r²SCAN+U (U = 2.7 eV on Mo) and PBE+U (U = 4.38 eV on Mo).", "A method without structure_from relaxed the crystal itself. Its time sums all of its runs on this crystal, with any search of magnetic orders. A method with structure_from starts from that ground state, whose runs its time leaves out, and so does one with relaxed_again_from, which then relaxes the crystal by its own method. Runs on elements and free atoms, which many crystals share, are mostly left out too. Machines differ, so like runs' times can differ severalfold. K-points are counted before symmetry."], "calculated": {"the local density approximation": [{"method": "LDA", "program": "our DFT code", "notes": ["Its PAW files were made for PBE, and in tests two programs' LDA formation energies typically differed by 0.01 eV per atom, and by 0.02 in oxides."], "values": {"formation energy": -2.136}, "volume_above_measured_percent": -4.1, "vCPU_hours": 0.16, "longest_run": "Our DFT code, LDA single point with band energies (26 atoms, 48 k-points, bands at 50 k-points): 39 s on 4 vCPUs (AMD EPYC)"}], "GGAs": [{"method": "BLYP", "program": "our DFT code", "values": {"formation energy": -1.897}, "volume_above_measured_percent": 6.1, "vCPU_hours": 0.19, "longest_run": "Our DFT code, BLYP single point (26 atoms, 196 k-points): 41 s on 4 vCPUs (AMD EPYC)"}, {"method": "PBE", "program": "VASP 6.6.1", "values": {"formation energy": -1.793}, "volume_above_measured_percent": 2.7}, {"method": "PBE", "program": "our DFT code", "values": {"formation energy": -1.791}, "volume_above_measured_percent": 2.6, "vCPU_hours": 0.17, "longest_run": "Our DFT code, PBE single point with band energies (26 atoms, 48 k-points, bands at 41 k-points): 35 s on 4 vCPUs (AMD EPYC)"}, {"method": "PBEsol", "program": "our DFT code", "values": {"formation energy": -1.876}, "volume_above_measured_percent": -1.2, "vCPU_hours": 0.21, "longest_run": "Our DFT code, PBEsol single point with band energies (26 atoms, 48 k-points, bands at 28 k-points): 36 s on 4 vCPUs (AMD EPYC)"}, {"method": "PBEsol", "program": "VASP 6.6.1", "values": {"formation energy": -1.883}, "volume_above_measured_percent": -1.1}, {"method": "revPBE", "program": "our DFT code", "values": {"formation energy": -1.645}, "volume_above_measured_percent": 4.6, "vCPU_hours": 0.2, "longest_run": "Our DFT code, revPBE single point (26 atoms, 196 k-points): 40 s on 4 vCPUs (AMD EPYC)"}, {"method": "RPBE", "program": "our DFT code", "values": {"formation energy": -1.635}, "volume_above_measured_percent": 5.4, "vCPU_hours": 0.19, "longest_run": "Our DFT code, RPBE single point with band energies (26 atoms, 48 k-points, bands at 28 k-points): 36 s on 4 vCPUs (AMD EPYC)"}], "GGAs with dispersion forces": [{"method": "BEEF-vdW", "program": "VASP 6.6.1", "values": {"formation energy": -1.78}, "volume_above_measured_percent": 3.8}, {"method": "optB86b-vdW", "program": "VASP 6.6.1", "values": {"formation energy": -1.962}, "volume_above_measured_percent": 0.4}, {"method": "optB88-vdW", "program": "VASP 6.6.1", "values": {"formation energy": -2.035}, "volume_above_measured_percent": 1.5}, {"method": "PBE+D3", "program": "our DFT code", "values": {"formation energy": -1.801}, "volume_above_measured_percent": 0.4, "vCPU_hours": 0.17, "longest_run": "Our DFT code, PBE+D3 single point (26 atoms, 48 k-points, spin-polarised): 30 s on 4 vCPUs (Intel Xeon)"}, {"method": "rev-vdW-DF2", "program": "VASP 6.6.1", "values": {"formation energy": -1.949}, "volume_above_measured_percent": 0.6}, {"method": "revPBE+D3", "program": "our DFT code", "values": {"formation energy": -1.674}, "volume_above_measured_percent": 0.2, "vCPU_hours": 0.16, "longest_run": "Our DFT code, revPBE+D3 single point (26 atoms, 48 k-points, spin-polarised): 33 s on 4 vCPUs (Intel Xeon)"}, {"method": "rVV10", "program": "VASP 6.6.1", "values": {"formation energy": -1.966}, "volume_above_measured_percent": 3.8}, {"method": "vdW-DF-cx", "program": "VASP 6.6.1", "values": {"formation energy": -1.909}, "volume_above_measured_percent": -0.7}, {"method": "vdW-DF2", "program": "VASP 6.6.1", "values": {"formation energy": -2.059}, "volume_above_measured_percent": 8.1}, {"method": "vdW-DF3-opt2", "program": "VASP 6.6.1", "values": {"formation energy": -1.984}, "volume_above_measured_percent": 0.2}], "meta-GGAs": [{"method": "LAK", "program": "VASP 6.6.1", "values": {"formation energy": -2.06}, "volume_above_measured_percent": 2.4}, {"method": "MS2", "program": "VASP 6.6.1", "values": {"formation energy": -1.832}, "volume_above_measured_percent": -0.8}, {"method": "revTPSS", "program": "VASP 6.6.1", "notes": ["In our tests this functional took one or more elements, which it isn't run on, to energies that seem too low by over 0.1 eV per atom. A compound could do the same."], "values": {"formation energy": -1.768}, "volume_above_measured_percent": 0.6}, {"method": "r²SCAN", "program": "our DFT code", "values": {"formation energy": -1.996, "cohesive energy": 5.27}, "volume_above_measured_percent": -0.5, "vCPU_hours": 0.24, "longest_run": "Our DFT code, r²SCAN single point (26 atoms, 196 k-points): 41 s on 4 vCPUs (Intel Xeon)"}, {"method": "r²SCAN", "program": "VASP 6.6.1", "values": {"formation energy": -2.004, "cohesive energy": 5.25}, "volume_above_measured_percent": -0.3}, {"method": "r²SCAN", "program": "ABINIT 10.8.3", "notes": ["With this program's PAW files, the formation energies of some oxides, nitrides and fluorides lay 0.04 to 0.07 eV per atom from another program's in tests."], "values": {"formation energy": -1.982}, "volume_above_measured_percent": -0.2}, {"method": "r²SCAN+D3", "program": "our DFT code", "values": {"formation energy": -2.003}, "volume_above_measured_percent": -1.4, "vCPU_hours": 0.29, "longest_run": "Our DFT code, r²SCAN+D3 single point (26 atoms, 196 k-points): 59 s on 4 vCPUs (Intel Xeon)"}, {"method": "r²SCAN+D4", "program": "our DFT code", "values": {"formation energy": -2.035}, "volume_above_measured_percent": -1.3, "vCPU_hours": 0.28, "longest_run": "Our DFT code, r²SCAN+D4 single point (26 atoms, 48 k-points, spin-polarised): 30 s on 4 vCPUs (AMD EPYC)"}, {"method": "r²SCAN+rVV10", "program": "our DFT code", "values": {"formation energy": -2.039, "cohesive energy": 5.44}, "volume_above_measured_percent": -1.4, "vCPU_hours": 0.25, "longest_run": "Our DFT code, r²SCAN+rVV10 single point (26 atoms, 48 k-points, spin-polarised): 40 s on 4 vCPUs (Intel Xeon)"}, {"method": "SCAN", "program": "VASP 6.6.1", "values": {"formation energy": -1.995}, "volume_above_measured_percent": -1.0}], "functionals with a Hubbard U": [{"method": "PBE+U", "program": "our DFT code", "is_fitted_to_such_measurements": true, "notes": ["The reference energies of O₂, F₂, Cl₂ and each metal with a U, and most values of U, were fitted to measured formation enthalpies, which may have included this crystal's."], "values": {"formation energy": -1.787}, "volume_above_measured_percent": 3.0, "vCPU_hours": 0.21, "longest_run": "Our DFT code, PBE+U relaxation (26 atoms, 48 k-points, 8 steps): 45 s on 4 vCPUs (Intel Xeon)"}, {"method": "r²SCAN+U", "program": "our DFT code", "is_fitted_to_such_measurements": true, "notes": ["The reference energies of O₂, F₂, Cl₂ and each metal with a U, and most values of U, were fitted to measured formation enthalpies, which may have included this crystal's."], "values": {"formation energy": -1.853}, "volume_above_measured_percent": -0.3, "vCPU_hours": 0.26, "longest_run": "Our DFT code, r²SCAN+U single point with band energies (26 atoms, 196 k-points, bands at 25 k-points): 52 s on 4 vCPUs (Intel Xeon 6975P-C)"}], "hybrid functionals": [{"method": "B3LYP", "program": "our DFT code", "values": {"formation energy": -1.981}, "volume_above_measured_percent": 2.3, "vCPU_hours": 1.1, "longest_run": "Our DFT code, B3LYP relaxation (26 atoms, 32 k-points, 9 steps): 2.2 min on 16 vCPUs (Intel Xeon)"}, {"method": "HSE06", "program": "our DFT code", "values": {"formation energy": -1.842}, "volume_above_measured_percent": -0.8, "vCPU_hours": 0.86, "longest_run": "Our DFT code, HSE06 relaxation (26 atoms, 32 k-points, 6 steps): 82 s on 16 vCPUs (AMD EPYC)"}, {"method": "HSE06+D3", "program": "our DFT code", "values": {"formation energy": -1.819}, "volume_above_measured_percent": -3.0, "vCPU_hours": 1.1, "longest_run": "Our DFT code, HSE06+D3 relaxation (26 atoms, 32 k-points, 7 steps): 1.9 min on 16 vCPUs (Intel Xeon)"}, {"method": "HSEsol", "program": "our DFT code", "values": {"formation energy": -1.924}, "volume_above_measured_percent": -3.2, "vCPU_hours": 3.1, "longest_run": "Our DFT code, HSEsol relaxation (26 atoms, 32 k-points, 8 steps): 8.9 min on 16 vCPUs (Intel Xeon)"}, {"method": "PBE0", "program": "our DFT code", "values": {"formation energy": -1.854}, "volume_above_measured_percent": -0.8, "vCPU_hours": 1.3, "longest_run": "Our DFT code, PBE0 relaxation (26 atoms, 32 k-points, 7 steps): 2.1 min on 16 vCPUs (Intel Xeon)"}, {"method": "r²SCAN0", "program": "our DFT code", "values": {"formation energy": -1.99}, "volume_above_measured_percent": -2.3, "vCPU_hours": 1.2, "longest_run": "Our DFT code, r²SCAN0 relaxation (26 atoms, 32 k-points, 7 steps): 2.7 min on 16 vCPUs (Intel Xeon)"}, {"method": "r²SCANh", "program": "our DFT code", "values": {"formation energy": -1.993}, "volume_above_measured_percent": -1.3, "vCPU_hours": 0.95, "longest_run": "Our DFT code, r²SCANh single point with band energies (26 atoms, 48 k-points, bands at 1 k-point): 85 s on 16 vCPUs (Intel Xeon)"}]}, "without_a_value": [{"methods": ["AM05 in VASP"], "why": "It ran, and gave no value of this that we count. Its report says: Elemental O couldn't be calculated in AM05, so there is no formation energy."}, {"methods": ["r²SCAN-L in VASP"], "why": "Our set-up doesn't run it."}, {"methods": ["OFR2 in VASP"], "why": "Our set-up doesn't run it."}]}